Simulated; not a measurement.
{"material": "Cr₂N on 4H-SiC(0001)", "family": "contacts to silicon carbide", "design": {"semiconductor": "4H-SiC", "face": "(0001)", "contact": "Cr2N"}, "method": "Our DFT code. The contact is strained by up to 7% to fit the semiconductor's face, in up to eight orientations. For each, the learned potential PET-MAD searches where the two crystals end and how their outer atoms lie. Cells are ranked by its interface energy plus its energy for straining 1 nm of the contact. The lowest four, of those within 0.4 J/m² of the lowest, are relaxed in r²SCAN with PAW at 480 eV. Each alternates semiconductor and contact, with no vacuum and two interfaces, which are searched separately. Unless the face is polar, its barrier is the mean of the two. The electrostatic potential in the semiconductor's middle places the bulk's HSE06 band edges against r²SCAN's Fermi level, and the result is the mean over the cells. A cell's k-mesh is shifted to leave out the zone's centre and its other high-symmetry points, so that r²SCAN's narrow gap holds the Fermi level back less. VASP supplied the edges' small steps from the k-mesh to the true extrema, and the valence edge's rise by spin–orbit coupling.", "check_against_measurements": {"summary": "This method failed its comparison with measurements on such contacts. Against 8 published barriers of cleanly laid or reacted contacts on bare 6H-SiC, it was 0.39 eV off (root mean square), and 0.18 eV too high on average. Seven more, on oxygen-covered 3C-SiC, were 0.71 eV too low. Over all 15, the difference between two contacts was 0.51 eV off, which is worse than the 0.41 eV of predicting none, and had the right sign in only 12 of 23 pairs that differ by 0.2 eV or more. Most compounds, and interface energies, are unchecked. The calculated gaps are 0.11 to 0.14 eV under the measured ones in Hara's thesis (Kyoto University). So these values are this method's, and aren't known to be a real contact's.", "properties": {}}, "no_result": "1 of its 1 cells gave no result, as their electrons didn't reach self-consistency, their distances or energies were impossible, or their runs were lost.", "run_times": ["structure search with the learned potential PET-MAD, 2 runs (206 to 266 atoms): 1,018 to 1,375 s each on 16 vCPUs (AMD EPYC, Intel Xeon)."]}